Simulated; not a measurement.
{"formula": "BaSrNbO4", "space_group": "I4mm", "property": "magnetic ground state among collinear orders", "method": {"name": "r²SCAN", "program": "dft", "known_error": "On oxides and halides that come out as metals without a U in our tests, it told rightly whether a magnet has a net moment or is an antiferromagnet in 25 of 44, and gave moments to 32 of 38 that have no magnetic order. Its competing phases and elements may have used any of our builds. Put on one zero, their energies agreed within 0.13 meV per atom in nine of ten, but about one magnetic run in fifty ended in another state."}, "notes": ["The moments are spins alone, and a site's is that within a sphere whose radius is about 0.4 of its atom's shortest bond. That holds only a third to three quarters of a 4d or 5d ion's spin.", "A label such as O2 counts that element's sites, in the structure's order.", "Without a U, r²SCAN can turn an insulating oxide or halide with moments into a metal.", "r²SCAN can give a metal moments that are too large, or that the real one lacks, and can choose the wrong order."], "caution": "Some of these results are doubtful; see the notes after them.", "values": {"magnetic_order": "antiferromagnetic", "kind_of_order_is_decided_in_this_method": true, "net_moment_μB_per_formula_unit": 0.0, "site_moments_μB": {"Nb": [0.31, -0.31], "O2": [0.03, -0.03]}, "list_of_orders": [{"order": "the ground state's order (spins opposed in none of the Nb–Nb pairs at 4.04 Å and all at 7.18 Å)", "energy_meV_per_magnetic_atom": -7.5}, {"order": "parallel spins", "energy_meV_per_magnetic_atom": 0}, {"order": "spins opposed in half of the Nb–Nb pairs at 4.04 Å and half at 7.18 Å", "energy_meV_per_magnetic_atom": 15.7}, {"order": "spins opposed in half of the Nb–Nb pairs at 4.04 Å and 3/4 at 7.18 Å", "energy_meV_per_magnetic_atom": 39}]}, "structure": {"cell": {"a": 4.047, "c": 13.132}, "sites": [["Ba", "2a", 0, 0, 0], ["Sr", "2a", 0, 0, 0.2937], ["Nb", "2a", 0, 0, 0.6503], ["O", "2a", 0, 0, 0.4882], ["O", "2a", 0, 0, 0.8067], ["O", "4b", 0, 0.5, 0.153]], "relaxed_in": "r²SCAN", "starting_structure": "a calculated one from the Alexandria database"}, "ground_state": {"method": "r²SCAN", "program": "dft", "energy_above_hull_meV_per_atom": 56}, "notes_on_the_results": {"notes": ["By their coarse meshes of k-points, the list's energies can be several meV off.", "Spins are parallel out to 5.72 Å, and opposed in all of the Nb–Nb pairs at 7.16 Å and in none at 8.09 Å. The spins form alternating (001) layers, 6.6 Å apart. The pairs that O bridges at over 140° are Nb–O–Nb at 4.05 Å (178°), all parallel.", "This is the lowest state found from six collinear starts. The list's distances and energies, per Nb, are from rougher runs with fewer k-points, on the structure relaxed from parallel spins. With the two compared states relaxed and with the full k-points, this state lies 8.2 meV per Nb below parallel spins. The list leaves out the state without moments, which lies at +43."]}}